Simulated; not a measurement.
{"formula": "EuCuO2", "space_group": "R-3m", "property": "surface energy and work function", "of": {"face": "(0 1 -1 2)", "termination": "O, with EuCu at 0.63 Å beneath it as cut"}, "method": {"name": "r²SCAN on a slab", "program": "dft", "known_error": "In our r²SCAN tests on four faces of Fe and Ni, work functions were 0.25 to 1.0 eV too low, and Fe's mean surface energy matched measurement; other magnets' are untested."}, "notes": ["The slab was started in the crystal's magnetic order, and no other was tried at the face.", "Its f electrons can settle in other orbitals than the crystal's, which isn't checked directly. In our tests that moved a metal's surface energy by about 0.1 J/m², and made an oxide's far too high.", "The surface stress is rough: in our test on one face of a metal, it went from 0.8 to 1.9 N/m with the mesh and the thickness.", "The moments are sizes, for each element's outermost atoms, however deep those lie. Each is within a sphere whose radius is about 0.4 of its atom's shortest bond, so a change in that bond at the face changes the value by that alone.", "The cut breaks 9.1 Eu–O (2.35 Å) bonds per nm², for the two new faces together.", "The slab is bare and stoichiometric. A learned potential (PET-OMat) chose its cut and starting positions, from which r²SCAN relaxed it. A reconstruction may have been missed, and no other thickness was tried.", "The remaining notes are on the crystal's structure and ground state.", "r²SCAN can make the volume of a compound of divalent Eu 5% too small. It also binds trivalent Eu too weakly, by about 0.6 eV for each Eu atom beyond its usual error, in our test against measurement.", "r²SCAN can choose the wrong magnetic order in a metal."], "caution": "The crystal's structure or ground state is in some doubt; see the notes after the results.", "structure": {"cell": {"a": 3.667, "c": 16.865}, "sites": [["Eu", "3a", 0, 0, 0], ["Cu", "3b", 0, 0, 0.5], ["O", "6c", 0, 0, 0.394]], "relaxed_in": "r²SCAN", "starting_structure": "a measured one from the Crystallography Open Database", "slab": {"atoms": 16, "thickness_A": 11.9, "surface_cell": {"a": 3.67, "b": 6.01, "gamma": 90.0}}}, "values": {"surface_energy_J_per_m2": 0.64, "work_function_eV": 4.23, "tensile_surface_stress_averaged_over_directions_N_per_m": 0.4, "outer_atoms_move_out_from_slab_middle_A": {"O": -0.15}, "moment_within_spheres_of_topmost_atoms_μB": {"Eu": 6.08}, "their_moment_within_spheres_in_the_crystal_μB": {"Eu": 6.06}}, "ground_state": {"method": "r²SCAN", "program": "dft", "energy_above_hull_meV_per_atom": 0, "magnetic_order": "ferromagnetic", "kind_of_order_is_decided_in_this_method": false}, "notes_on_the_results": {"notes": ["The remaining notes are on the crystal's structure and ground state.", "Its Eu has a moment of about 6 μB, which marks it as trivalent, or nearly so. The real trivalent ion has no moment in its ground state, since its orbital moment, which is left out here, cancels its spin. r²SCAN also puts its one empty majority-spin 4f level at or just above the Fermi level, which closes any real gap or makes it far too narrow.", "The magnetic order is undecided, since the lowest states are too close to rank with confidence.", "r²SCAN puts europium's filled 4f states too high, which often closes a gap, and then makes its magnetic order unreliable. In that functional the crystal's electrons nearly fill whole bands, so the real one may well be a semiconductor."]}, "run_times": {"this_property": ["The learned potential PET-OMat, first guess at the structure, which DFT may not use (4 atoms): 19 s on 4 vCPUs (Intel Xeon).", "The learned potential PET-OMat, screening and relaxations of candidate slabs, 3 runs (at most 96 atoms): from 53 s (1 face) to 3.6 min (12 faces) on 16 vCPUs (AMD EPYC), summing to 5.4 min.", "r²SCAN relaxation in a fixed cell, 4 runs (spin-polarised, cell with vacuum): from 29 s (16 atoms, 60 k-points, 4 steps) to 3.3 min (32 atoms, 30 k-points, 5 steps) on 16 vCPUs (AMD EPYC), summing to 7.7 min.", "r²SCAN single point, 6 runs (spin-polarised): from 31 s (16 atoms, 135 k-points, cell with vacuum) to 5.0 min (32 atoms, 72 k-points, cell with vacuum) on 16 vCPUs (AMD EPYC), summing to 12 min.", "r²SCAN single point (4 atoms, 2,970 k-points, spin-polarised): 2.0 min on 4 vCPUs (AMD EPYC).", "Together these used 6.8 vCPU-hours.", "These runs were for 4 cuts of its faces together."]}}